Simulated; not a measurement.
{"formula": "Sm2Mo4O15", "space_group": "P-1", "property": "Bader charges", "method": {"name": "r²SCAN, with Bader's analysis of the density", "program": "our DFT code", "known_error": "In our tests on ten compounds of lanthanides with 4f in the core, our DFT code's charge on the lanthanide was 0.03 to 0.08 e higher than VASP's, and no other element's differed by more."}, "notes": ["Sites are numbered by element in the order of the structure's list, and are given only where an element's atoms differ by 0.05 e or more.", "A Bader charge is not an oxidation state: in a salt it's usually smaller, and in an alloy it also counts how the atoms share the space.", "Our own script averages the atoms' charges, and gives any maximum of the density on a bond between two like atoms of a non-metal or metalloid to those atoms.", "The remaining notes are on the crystal's structure and ground state.", "Sm is calculated as trivalent, with its 4f electrons held in the core, so their moment and levels are left out. Its PAW file is pslibrary's, regenerated with an added f projector that was set by agreement with VASP.", "Sm's empty 4f level may really lie below the conduction band, and narrow the gap.", "The gap in r²SCAN is usually too narrow, unless a real 4f level lies inside it."], "values": {"mean_charges_e": {"Sm": 2.34, "Mo": 2.79, "O": -1.05}, "charges_of_unlike_sites_e": {"Mo1": 2.75, "Mo2": 2.75, "Mo3": 2.88, "Mo4": 2.76, "Mo5": 2.77, "Mo6": 2.79, "O1": -1.03, "O2": -1.09, "O3": -1.13, "O4": -1.07, "O5": -0.92, "O6": -1.07, "O7": -0.92, "O8": -1.04, "O9": -1.08, "O10": -1.04, "O11": -1.05, "O12": -1.05, "O13": -1.05, "O14": -1.06, "O15": -0.99, "O16": -1.05, "O17": -1.02, "O18": -1.03, "O19": -1.13, "O20": -1.15, "O21": -1.04, "O22": -1.14, "O23": -1.09}, "mean_basin_volumes_Å3": {"Sm": 15.1, "Mo": 10.5, "O": 16.3}}, "structure": {"cell": {"a": 9.405, "b": 10.972, "c": 11.519, "alpha": 104.34, "beta": 109.47, "gamma": 108.92}, "sites": [["Sm", "2i", 0.2152, 0.5566, 0.5902], ["Sm", "2i", 0.2346, 0.7228, 0.1749], ["Sm", "2i", 0.3351, 0.1593, 0.7985], ["Mo", "2i", 0.0662, 0.3682, 0.2031], ["Mo", "2i", 0.0853, 0.8109, 0.447], ["Mo", "2i", 0.0895, 0.0328, 0.1818], ["Mo", "2i", 0.267, 0.4818, 0.9202], ["Mo", "2i", 0.4156, 0.2766, 0.5188], ["Mo", "2i", 0.4739, 0.0655, 0.1327], ["O", "1a", 0, 0, 0], ["O", "2i", 0.0296, 0.4339, 0.3419], ["O", "2i", 0.0343, 0.6596, 0.4878], ["O", "2i", 0.055, 0.4215, 0.8888], ["O", "2i", 0.0923, 0.0035, 0.8005], ["O", "2i", 0.1029, 0.1999, 0.6667], ["O", "2i", 0.1095, 0.8799, 0.1673], ["O", "2i", 0.119, 0.7126, 0.948], ["O", "2i", 0.1477, 0.245, 0.225], ["O", "2i", 0.1876, 0.9643, 0.5929], ["O", "2i", 0.2187, 0.509, 0.1998], ["O", "2i", 0.2259, 0.8078, 0.378], ["O", "2i", 0.2468, 0.1187, 0.3804], ["O", "2i", 0.2893, 0.5154, 0.784], ["O", "2i", 0.326, 0.1115, 0.1662], ["O", "2i", 0.3344, 0.3547, 0.9466], ["O", "2i", 0.3349, 0.7872, 0.7547], ["O", "2i", 0.3415, 0.4023, 0.548], ["O", "2i", 0.3844, 0.6437, 0.066], ["O", "2i", 0.4111, 0.0565, 0.9596], ["O", "2i", 0.4167, 0.6645, 0.5205], ["O", "2i", 0.452, 0.9261, 0.1944], ["O", "2i", 0.4744, 0.234, 0.6612]], "relaxed_in": "r²SCAN", "starting_structure": "a measured one from the Crystallography Open Database"}, "ground_state": {"method": "r²SCAN", "program": "our DFT code", "energy_above_hull_meV_per_atom": 0, "magnetic_order_without_4f_moments": "none"}, "notes_on_the_results": {"notes": ["The basins leave out 2% of the cell, where the density is under 0.001 electrons per bohr³."]}, "run_times": {"this_property": ["Our DFT code, r²SCAN single point with Bader charges (63 atoms, 48 k-points): 92 s on 16 vCPUs (AMD EPYC)."]}}